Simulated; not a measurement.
{"formula": "BaEr2ZnO5", "space_group": "Pnma", "property": "relaxed structure and ground state", "method": {"name": "r²SCAN+D3", "program": "our DFT code", "in_general": "The crystal is relaxed with density functional theory in our DFT code, a plane-wave PAW code, using r²SCAN+D3, with spin. That is r²SCAN, a meta-GGA functional, with the D3(BJ) correction for dispersion forces. DFT starts from a learned potential's guess (PET-MAD or PET-OMat) where that lies near the starting structure, and from the starting structure too where the guess goes far. A few collinear magnetic orders are tried wherever a moment survives, and the relaxation keeps the starting symmetry unless such an order lowers it. All this is at 0 K, for perfectly ordered crystals, without zero-point energy, spin–orbit coupling or a Hubbard U. D3 adds an attraction between pairs of atoms, whose strength goes by their elements and their numbers of neighbours. It is used with Becke–Johnson damping and without its three-body term. D4 has one, but its pair terms differ too, since they depend on charges and have other fitted numbers. In the binding between layers, chains or molecules, that difference outweighed the triples in about half of 38 crystals that we compared. For some elements the pairs' strength can change abruptly with the number of neighbours, which put steps of up to 75 meV per atom in the energies of their measured crystals as we scaled the cells. Such steps turned up with Cr, Mn, Fe, Co, Ni, Ge, Mo, Tc, Ru, Pd, In, Sn, W, Re, Tl and Pb, though seldom with some of them.", "caveats": ["Holding 4f in the core leaves false steps in formation energy. Beyond La's own error against measurement, our sesquioxides in plain r²SCAN are bound too weakly by 0.4 eV for each Pr, 0.25 for Nd and 0.1 for Sm, and too strongly by up to 0.1 for Tb to Er and 0.2 for Tm.", "The steps are smaller in alloys. The energy above competing phases mostly cancels these steps. A frozen 4f shell overstates the lanthanides' contraction. In our r²SCAN tests against measured cells, insulators' volumes were typically 2% too large with Pr or Nd and 1 to 2% too small with Dy to Tm, against 0.5% too large with Y, La or Lu.", "Our PAW files hold the 4f electrons of Er in the core, as those of a trivalent ion, so its 4f moments and levels are left out unless a method treats that shell by name."]}, "notes": ["Er is calculated as trivalent, with its 4f electrons held in the core, so their moment and levels are left out. Its PAW file is pslibrary's, regenerated by Quantum ESPRESSO 7.5's atomic code with an added f projector that was set by agreement with VASP.", "Holding 4f in the core leaves false steps in formation energy. Beyond La's own error against measurement, our sesquioxides in plain r²SCAN are bound too weakly by 0.4 eV for each Pr, 0.25 for Nd and 0.1 for Sm, and too strongly by up to 0.1 for Tb to Er and 0.2 for Tm. Gd's and Lu's, with 4f in the valence, are 0.15 and 0.2 too weak on that scale. The steps are smaller in alloys. The energy above competing phases mostly cancels these steps. A frozen 4f shell overstates the lanthanides' contraction. In our r²SCAN tests against measured cells, insulators' volumes were typically 2% too large with Pr or Nd and 1 to 2% too small with Dy to Tm, against 0.5% too large with Y, La or Lu."], "values": {"volume_Å3_per_atom": 13.32, "density_g_per_cm3": 8.55, "formation_energy_eV_per_atom": -3.268, "band_gap_eV": 3.66, "least_direct_gap_eV": 3.66, "magnetic_order_without_4f_moments": "none"}, "structure": {"cell": {"a": 12.182, "b": 5.646, "c": 6.972}, "sites": [["Ba", "4c", 0.1003, 0.25, 0.0778], ["Er", "4c", 0.2078, 0.25, 0.6214], ["Er", "4c", 0.4255, 0.25, 0.9011], ["Zn", "4c", 0.3489, 0.25, 0.3091], ["O", "4c", 0.3984, 0.25, 0.5774], ["O", "8d", 0.0655, 0.5014, 0.6654], ["O", "8d", 0.2246, 0.0002, 0.3609]], "relaxed_in": "r²SCAN+D3", "starting_structure": "a measured one from the Crystallography Open Database", "before_relaxation": {"space_group": "Pnma", "cell": {"a": 12.298, "b": 5.694, "c": 7.045}, "sites": [["Ba", "4c", 0.1011, 0.25, 0.0761], ["Er", "4c", 0.2076, 0.25, 0.6205], ["Er", "4c", 0.4256, 0.25, 0.9001], ["Zn", "4c", 0.3507, 0.25, 0.3073], ["O", "4c", 0.4003, 0.25, 0.5776], ["O", "8d", 0.0688, 0.505, 0.6744], ["O", "8d", 0.225, 0.003, 0.3607]]}}, "measured": ["Measured at an unlisted temperature: a = 12.298 Å, b = 5.694 Å and c = 7.045 Å (Kaduk et al., Journal of Research of the National Institute of Standards and Technology, 1999; COD 1521352). The relaxed volume is 2.8% smaller. In the measured cell, the relaxed fractional coordinates put every atom within 0.08 Å of its measured place."], "notes_on_the_results": {"notes": ["Relaxed BaEr₂ZnO₅: space group Pnma, 36 atoms in the primitive cell, 13.32 Å³ per atom, 8.55 g/cm³", "Neighbours: Ba has 11 O at 2.69 to 3.23 Å and 1 Zn at 3.16 Å. Er1 and Er2 have 7 O at 2.26 to 2.34 Å and 1 Zn at 2.77 to 2.99 Å. Zn has 5 O (1 at 1.97, 2 at 2.02 and 2 at 2.10 Å) and 2 Er at 2.77 and 2.99 Å [ZnO₅ square pyramid]. O1 has 1 Zn at 1.97 Å, 2 Er at 2.28 and 2.34 Å and 3 Ba (1 at 2.69 and 2 at 2.82 Å). O2 and O3 have 1 Zn at 2.02 to 2.10 Å, 3 Er at 2.26 to 2.34 Å and 2 Ba at 2.86 to 3.23 Å. The shortest Er–Er distance is 3.29 Å, Ba–Er 3.44 Å and Ba–Ba 3.89 Å.", "Formation energy: −3.268 eV per atom, from bcc Ba (space group Im-3m), hcp Er (space group P6_3/mmc, with weak ferromagnetic 5d moments in r²SCAN+D3), hcp Zn (space group P6_3/mmc) and O₂ molecules.", "Magnetism: no moments survive from a start with parallel spins. Er's 4f moment is left out, since its 4f electrons are held in the core.", "Band gap (r²SCAN+D3): 3.66 eV, direct, at Γ."]}, "run_times": {"this_calculation": ["The learned potential PET-OMat, first guess at the structure, which DFT may not use (36 atoms): 7 s on 4 vCPUs (Intel Xeon).", "Our DFT code, r²SCAN+D3 single point, 2 runs (36 atoms): 12 s (80 k-points) and 21 s (24 k-points, spin-polarised) on 16 vCPUs (AMD EPYC).", "Our DFT code, r²SCAN+D3 relaxation (36 atoms, 24 k-points, 6 steps): 14 s on 16 vCPUs (AMD EPYC).", "Our DFT code, r²SCAN+D3 single point with band energies (36 atoms, 24 k-points, bands at 60 k-points): 27 s on 16 vCPUs (Intel Xeon).", "Our DFT code, r²SCAN+D3 single point with band energies (36 atoms, 24 k-points, bands at 4 k-points): 28 s on 4 vCPUs (Intel Xeon).", "s-dftd3, D3 dispersion energies at several volumes (36 atoms): 1 s on 4 vCPUs (Intel Xeon).", "Together these used 22 vCPU-minutes."]}}